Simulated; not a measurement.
{"formula": "Ca2AgZn4Ge3", "space_group": "P-4m2", "property": "optical response and colour of a metal", "method": {"name": "r²SCAN", "program": "dft", "known_error": "In our tests on 21 metals, its reflectance near 633 nm missed the measured one by 4 percentage points in the median, but by 19 to 28 in copper, TiN and AuAl₂, and in an earlier test by 38 in VN."}, "notes": ["The spectrum is that of independent particles, without local fields or spin–orbit coupling. The free electrons' damping isn't calculated, but taken as 0.1 eV. The transitions between bands are smeared by 0.1 eV, and their lifetimes, which would smooth peaks and dips, are left out.", "A reflectance is a flat surface's at normal incidence, and the colour is that of its mirror reflection in daylight. They and ε are means over polarisations. The film is free-standing and has that mean ε, and the sunlight is AM1.5G. The sphere is far smaller than the wavelength, and a value for a range is a mean over photon energy. The dip is the lowest clear local minimum from 390 to 750 nm, and its place is only rough.", "The lowest plasmon is taken as the first energy at which ε₁ rises through zero with an ε₂ under 2, or under 5 if that zero is sharp. The strongest peak of energy loss can lie far higher. Over 8 eV ε₁ often grazes zero, so the plasmon can be many eV wide, and another zero could have counted. Its energy hasn't been tested against measurement."], "values": {"unscreened_plasma_energy_of_free_electrons_eV": 4.42, "least_unscreened_plasma_energy_over_polarisations_eV": 2.74, "polarisation_of_plasmon_and_onset": "across c", "lowest_plasmon_eV": 13.55, "interband_onset_eV": null, "reflectance_percent": {"450 nm": 52, "550 nm": 48, "633 nm": 46, "650 nm": 46}, "permittivity_at_633_nm": {"ε1": 5.6, "ε2": 17}, "dip_in_reflectance": {"wavelength_nm": 570, "reflectance_percent": 45}, "interband_ε2": {"0.5 eV": 20, "0.75 eV": 13, "1 eV": 17, "1.25 eV": 14, "1.5 eV": 19, "2 eV": 17, "3 eV": 21, "5 eV": 6.9}, "colour_CIELAB": {"L*": 75, "a*": -1, "b*": -4, "C*": 5}, "sunlight_absorbed_by_an_opaque_piece_percent": 46, "daylight_through_a_10_nm_film_percent": 24, "width_of_hyperbolic_range_eV": 0.2, "absorption_of_a_small_sphere_in_water_um2_per_um3": {"400 to 700 nm": 11, "700 to 1350 nm": 7.6}, "mean_interband_ε2_from_800_to_2500_nm": 16}, "structure": {"cell": {"a": 4.182, "c": 10.87}, "sites": [["Ca", "2g", 0, 0.5, 0.2546], ["Ag", "1a", 0, 0, 0], ["Zn", "1c", 0.5, 0.5, 0.5], ["Zn", "1d", 0, 0, 0.5], ["Zn", "2g", 0, 0.5, 0.8607], ["Ge", "1b", 0.5, 0.5, 0], ["Ge", "2g", 0, 0.5, 0.6369]], "relaxed_in": "r²SCAN", "starting_structure": "a calculated one from the Alexandria database"}, "ground_state": {"method": "r²SCAN", "program": "dft", "energy_above_hull_meV_per_atom": 24, "magnetic_order": "none"}, "notes_on_the_results": {"notes": ["The free electrons' plasma energy is 4.42 eV (5.1 across c and 2.7 along c). The plasmon is given for light polarised across c, where the crystal conducts best. That polarisation's ε₁ first rises through zero at 1.26 eV, but with an ε₂ of 9.5 that is too damped to count as a plasmon. The lowest zero that is sharp, or has little loss, is the plasmon at 13.55 eV.", "Up to 8 eV, the mean ε₂ of the transitions between bands has a local peak of 21 at 2.9 eV. For light polarised across c, the ε₂ of the transitions between bands is already over 1 at 0.3 eV, the lowest energy that is looked at, so no onset is given. A clear window, in which it stays under 1 just above the plasmon, is looked for only where the plasmon lies under 5 eV.", "At 633 nm, by axis, ε is 7.4 + 12i across c and 2.0 + 28i along c. Depending on the polarisation, it reflects 40% across c and 58% along c, a contrast of 18 points.", "Between 0.5 and 5 eV, a small sphere of it in water absorbs with its most prominent peak at 1.20 eV, where its cross-section for each volume is 11 μm² per μm³ and ε is −3.3 + 8.9i for the polarisation that absorbs most. By 5 eV that cross-section has risen further, to 77. The sphere's plasmon needs ε₁ near −3.5 and a small ε₂.", "From 0.68 eV to 0.88 eV the crystal is hyperbolic: ε₁ is negative for one polarisation and positive for another, and in both larger in size than ε₂. The loss matters least at 0.79 eV, where ε is −31 + 15i across c and 26 + 22i along c. Its lower end is set by the positive ε₁, and just beyond it ε is 19 + 19i along c. Its upper end is set by the positive ε₁, and just beyond it ε is 28 + 29i along c."]}, "run_times": {"this_property": ["r²SCAN single point with independent-particle optics (10 atoms, 324 k-points, 162-point k-mesh for the optics, 132 bands, k·p interpolation between the k-points): 85 s on 4 vCPUs (AMD EPYC)."]}}